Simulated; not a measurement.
{"formula": "C13H19N5O3", "space_group": "P-1", "property": "electric field gradients and quadrupole couplings", "method": {"name": "r²SCAN+rVV10", "program": "dft", "known_error": "In our tests on 74 crystals, 83 quadrupole couplings of various elements lay typically 10% from the measured ones, and within 25% four times in five, though small ones can be far off."}, "notes": ["The gradients are for atoms at rest. Vzz is the tensor's principal value of largest size. A coupling is the size of eQVzz/h, for the isotope's tabulated quadrupole moment Q (Stone, IAEA, INDC(NDS)-0833, 2021). A site's number counts its element's sites in the structure's order.", "Our tests had no ²H, and no ¹⁴N in a molecule. Where water or a CH₃, NH₃ or NH₄ group turns, a measured coupling is an average, and can be far smaller.", "The remaining notes are on the crystal's structure and ground state.", "In a crystal of molecules, the gap in r²SCAN+rVV10 was typically 35 to 45% narrower than by G₀W₀ in our tests."], "caution": "Some of these results are doubtful; see the notes after them.", "structure": {"cell": {"a": 7.042, "b": 10.034, "c": 10.767, "alpha": 87.5, "beta": 86.06, "gamma": 67.37}, "sites": [["C", "2i", -0.0263, 0.0883, 0.1384], ["C", "2i", 0.1106, 0.4643, 0.6467], ["C", "2i", 0.0347, 0.8576, 0.1791], ["C", "2i", 0.2656, 0.5116, 0.5756], ["C", "2i", 0.086, 0.4189, 0.307], ["C", "2i", 0.1753, 1.0119, 0.1068], ["C", "2i", 0.2628, 0.9805, 0.5464], ["C", "2i", 0.3268, -0.0281, 0.7764], ["C", "2i", 0.2676, 0.3273, 0.9616], ["C", "2i", 0.3101, 0.8967, 0.4261], ["C", "2i", 0.3795, 0.8909, 0.6546], ["C", "2i", 0.4216, 0.4919, 0.872], ["C", "2i", 0.4025, 0.7489, 0.1139], ["H", "2i", 0.1216, 0.798, 0.8683], ["H", "2i", 0.015, 0.7594, 0.2091], ["H", "2i", 0.1942, 0.5853, 0.499], ["H", "2i", 0.0972, 1.0197, 0.5705], ["H", "2i", 0.1234, 0.5492, 0.9524], ["H", "2i", 0.3198, 0.5715, 0.6376], ["H", "2i", 0.1591, 0.3499, 0.3857], ["H", "2i", 0.0518, 0.3495, 0.2437], ["H", "2i", 0.2983, 0.0773, 0.5331], ["H", "2i", 0.1914, 0.4628, 0.2592], ["H", "2i", 0.3516, 0.0727, 0.7678], ["H", "2i", 0.3959, 0.4186, 0.5399], ["H", "2i", 0.2369, 0.9678, 0.3488], ["H", "2i", 0.2938, 0.0458, 0.0663], ["H", "2i", 0.2535, 0.8091, 0.4333], ["H", "2i", 0.4182, 0.9056, 0.8508], ["H", "2i", 0.3526, 0.7908, 0.6683], ["H", "2i", 0.4756, 0.8478, 0.4021], ["H", "2i", 0.5455, 0.8584, 0.6349], ["O", "2i", 0.1444, 0.3362, 0.6649], ["O", "2i", 0.113, 0.3097, 0.0089], ["O", "2i", 0.4003, 0.6174, 0.8446], ["N", "2i", 0.1098, 0.0101, 0.8175], ["N", "2i", 0.2588, 0.4633, 0.9291], ["N", "2i", 0.2105, 0.8684, 0.1331], ["N", "2i", 0.399, 0.6239, 0.1524], ["N", "2i", 0.4503, 0.2143, 0.9395]], "relaxed_in": "r²SCAN+rVV10", "starting_structure": "a measured one from the Crystallography Open Database"}, "values": {"sites": {"C1": {"Vzz_1e21_V_per_m2": -3.05, "asymmetry": 0.26}, "C2": {"Vzz_1e21_V_per_m2": 5.7, "asymmetry": 0.18}, "C3": {"Vzz_1e21_V_per_m2": -2.65, "asymmetry": 0.08}, "C4": {"Vzz_1e21_V_per_m2": 0.56, "asymmetry": 0.87}, "C5": {"Vzz_1e21_V_per_m2": -0.8, "asymmetry": 0.65}, "C6": {"Vzz_1e21_V_per_m2": -3.03, "asymmetry": 0.33}, "C7": {"Vzz_1e21_V_per_m2": -0.54, "asymmetry": 0.73}, "C8": {"Vzz_1e21_V_per_m2": 4.19, "asymmetry": 0.19}, "C9": {"Vzz_1e21_V_per_m2": 2.8, "asymmetry": 0.56}, "C10": {"Vzz_1e21_V_per_m2": 0.46, "asymmetry": 0.61}, "C11": {"Vzz_1e21_V_per_m2": 0.81, "asymmetry": 0.7}, "C12": {"Vzz_1e21_V_per_m2": 2.71, "asymmetry": 0.72}, "C13": {"Vzz_1e21_V_per_m2": -2.67, "asymmetry": 0.47}, "H1": {"Vzz_1e21_V_per_m2": 2.65, "asymmetry": 0.07, "isotope": "2H", "quadrupole_coupling_size_MHz": 0.183, "highest_NQR_line_MHz": 0.141}, "H2": {"Vzz_1e21_V_per_m2": 2.65, "asymmetry": 0.09, "isotope": "2H", "quadrupole_coupling_size_MHz": 0.183, "highest_NQR_line_MHz": 0.141}, "H3": {"Vzz_1e21_V_per_m2": 2.77, "asymmetry": 0.03, "isotope": "2H", "quadrupole_coupling_size_MHz": 0.191, "highest_NQR_line_MHz": 0.145}, "H4": {"Vzz_1e21_V_per_m2": 2.75, "asymmetry": 0.03, "isotope": "2H", "quadrupole_coupling_size_MHz": 0.19, "highest_NQR_line_MHz": 0.144}, "H5": {"Vzz_1e21_V_per_m2": 2.57, "asymmetry": 0.2, "isotope": "2H", "quadrupole_coupling_size_MHz": 0.178, "highest_NQR_line_MHz": 0.142}, "H6": {"Vzz_1e21_V_per_m2": 2.69, "asymmetry": 0.03, "isotope": "2H", "quadrupole_coupling_size_MHz": 0.186, "highest_NQR_line_MHz": 0.141}, "H7": {"Vzz_1e21_V_per_m2": 2.78, "asymmetry": 0.03, "isotope": "2H", "quadrupole_coupling_size_MHz": 0.192, "highest_NQR_line_MHz": 0.146}, "H8": {"Vzz_1e21_V_per_m2": 2.75, "asymmetry": 0.03, "isotope": "2H", "quadrupole_coupling_size_MHz": 0.19, "highest_NQR_line_MHz": 0.144}, "H9": {"Vzz_1e21_V_per_m2": 2.74, "asymmetry": 0.04, "isotope": "2H", "quadrupole_coupling_size_MHz": 0.189, "highest_NQR_line_MHz": 0.144}, "H10": {"Vzz_1e21_V_per_m2": 2.69, "asymmetry": 0.02, "isotope": "2H", "quadrupole_coupling_size_MHz": 0.186, "highest_NQR_line_MHz": 0.14}, "H11": {"Vzz_1e21_V_per_m2": 2.67, "asymmetry": 0.1, "isotope": "2H", "quadrupole_coupling_size_MHz": 0.184, "highest_NQR_line_MHz": 0.143}, "H12": {"Vzz_1e21_V_per_m2": 2.84, "asymmetry": 0.03, "isotope": "2H", "quadrupole_coupling_size_MHz": 0.196, "highest_NQR_line_MHz": 0.149}, "H13": {"Vzz_1e21_V_per_m2": 2.81, "asymmetry": 0.02, "isotope": "2H", "quadrupole_coupling_size_MHz": 0.194, "highest_NQR_line_MHz": 0.147}, "H14": {"Vzz_1e21_V_per_m2": 2.87, "asymmetry": 0.04, "isotope": "2H", "quadrupole_coupling_size_MHz": 0.199, "highest_NQR_line_MHz": 0.151}, "H15": {"Vzz_1e21_V_per_m2": 2.8, "asymmetry": 0.02, "isotope": "2H", "quadrupole_coupling_size_MHz": 0.193, "highest_NQR_line_MHz": 0.146}, "H16": {"Vzz_1e21_V_per_m2": 2.6, "asymmetry": 0.09, "isotope": "2H", "quadrupole_coupling_size_MHz": 0.18, "highest_NQR_line_MHz": 0.139}, "H17": {"Vzz_1e21_V_per_m2": 2.7, "asymmetry": 0.03, "isotope": "2H", "quadrupole_coupling_size_MHz": 0.187, "highest_NQR_line_MHz": 0.141}, "H18": {"Vzz_1e21_V_per_m2": 2.72, "asymmetry": 0.02, "isotope": "2H", "quadrupole_coupling_size_MHz": 0.188, "highest_NQR_line_MHz": 0.142}, "H19": {"Vzz_1e21_V_per_m2": 2.76, "asymmetry": 0.03, "isotope": "2H", "quadrupole_coupling_size_MHz": 0.191, "highest_NQR_line_MHz": 0.145}, "O1": {"Vzz_1e21_V_per_m2": -18.3, "asymmetry": 0.29, "isotope": "17O", "quadrupole_coupling_size_MHz": 11.3, "highest_NQR_line_MHz": 3.34}, "O2": {"Vzz_1e21_V_per_m2": -13.2, "asymmetry": 0.6, "isotope": "17O", "quadrupole_coupling_size_MHz": 8.17, "highest_NQR_line_MHz": 2.31}, "O3": {"Vzz_1e21_V_per_m2": -13.9, "asymmetry": 0.43, "isotope": "17O", "quadrupole_coupling_size_MHz": 8.63, "highest_NQR_line_MHz": 2.5}, "N1": {"Vzz_1e21_V_per_m2": -3.36, "asymmetry": 0.14, "Vzz_axis": "at 89° to its shortest bond (to C)", "isotope": "14N", "quadrupole_coupling_size_MHz": 1.66, "highest_NQR_line_MHz": 1.3}, "N2": {"Vzz_1e21_V_per_m2": -5.66, "asymmetry": 0.46, "Vzz_axis": "at 90° to the line to its nearest atom, an H", "isotope": "14N", "quadrupole_coupling_size_MHz": 2.8, "highest_NQR_line_MHz": 2.42}, "N3": {"Vzz_1e21_V_per_m2": -4.21, "asymmetry": 0.05, "Vzz_axis": "at 90° to its shortest bond (to C)", "isotope": "14N", "quadrupole_coupling_size_MHz": 2.08, "highest_NQR_line_MHz": 1.59}, "N4": {"Vzz_1e21_V_per_m2": -6.52, "asymmetry": 0.65, "Vzz_axis": "at 57° to its shortest bond (to C)", "isotope": "14N", "quadrupole_coupling_size_MHz": 3.22, "highest_NQR_line_MHz": 2.94}, "N5": {"Vzz_1e21_V_per_m2": -6.25, "asymmetry": 0.71, "Vzz_axis": "at 57° to its shortest bond (to C)", "isotope": "14N", "quadrupole_coupling_size_MHz": 3.09, "highest_NQR_line_MHz": 2.87}}}, "ground_state": {"method": "r²SCAN+rVV10", "program": "dft", "energy_above_hull_meV_per_atom": 154, "magnetic_order": "none"}, "notes_on_the_results": {"notes": ["By Löwdin's projections, N2's p orbital along the axis of Vzz holds 1.55 electrons, and the two across it 1.26 each on average; N4's p orbital along the axis of Vzz holds 1.58 electrons, and the two across it 1.22 each on average; N5's p orbital along the axis of Vzz holds 1.58 electrons, and the two across it 1.23 each on average. These counts move charge from anions to cations, so they compare only between sites with like neighbours, and to about 0.03 electron. In our tests such counts followed large changes of a gradient, but not always those of about 10%.", "Where the asymmetry is near 1, Vzz's sign and axis say little.", "The remaining notes are on the crystal's structure and ground state.", "The crystal's relaxation moved far from the starting structure.", "Its volume ends 9% smaller and its cell's a ends 12% shorter than in the measured structure from which it began. The calculation leaves out thermal and zero-point expansion."]}, "run_times": {"this_property": ["r²SCAN+rVV10 single point with electric field gradients (80 atoms, 60 k-points): 33 s on 16 vCPUs (Intel Xeon).", "r²SCAN+rVV10 single point (80 atoms, 60 k-points): 44 s on 16 vCPUs (Intel Xeon).", "Together these used 21 vCPU-minutes."]}}